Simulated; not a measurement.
{"formula": "Sn3N4", "space_group": "Fd-3m", "property": "the elastic constants, and the bulk, shear and Young's moduli, in a hybrid", "method": {"name": "small strains in a hybrid, starting from the crystal as relaxed in r²SCANh", "program": "dft", "run_in": "r²SCANh", "as_run": ["The DFT code strained the relaxed crystal in r²SCANh. Its stresses are corrected for a coarse k-mesh by runs of r²SCAN."], "in_general": "The crystal is strained slightly along each independent direction, in the hybrid that relaxed it and its own magnetic order. Each cell's atoms are relaxed on a coarse k-mesh, and r²SCAN's change of stress on a fine one corrects for that, except in a magnetic or correlated insulator, or where a strain nearly closes r²SCAN's gap. The moduli are Hill's means at 0 K. The DFT code relaxes the crystal and each strained cell's atoms, and gives the stresses. Our own scripts combine them and fit the constants."}, "notes": ["The DFT code strained the relaxed crystal in r²SCANh. Its stresses are corrected for a coarse k-mesh by runs of r²SCAN."], "structure": {"origin_choice": 2, "cell": {"a": 9.001}, "sites": [["Sn", "8a", 0.125, 0.125, 0.125], ["Sn", "16d", 0.5, 0.5, 0.5], ["N", "32e", 0.2589, 0.2589, 0.2589]], "relaxed_in": "r²SCANh", "starting_structure": "a calculated one from the Materials Project"}, "values": {"bulk_modulus_in_GPa": 198, "shear_modulus_in_GPa": 112, "Young's_modulus_in_GPa": 284}, "notes_on_the_results": {"notes": ["Elastic constants in GPa (atoms relaxed under strains of about 1%): C₁₁ = 298, C₁₂ = 149, C₄₄ = 148.", "A polycrystal, by Hill's mean: bulk modulus 198 GPa, shear modulus 112 GPa, Young's modulus 284 GPa, Poisson's ratio 0.26.", "Held at r²SCANh's lattice and not its own, and with its atoms relaxed, r²SCAN gives a bulk modulus of 199 GPa and a shear modulus of 109 GPa."]}, "run_times": {"this_calculation": ["r²SCAN relaxation in a fixed cell for the elastic constants (14 atoms, 5×5×5 k-mesh, 2 steps): 5 s on 4 vCPUs (AMD EPYC).", "r²SCAN relaxation in a fixed cell for the elastic constants, 2 runs (14 atoms, 5×5×5 k-mesh, 3 steps): 7 s each on 16 vCPUs (AMD EPYC).", "r²SCANh relaxation in a fixed cell for the elastic constants, 2 runs (14 atoms, 3×3×3 k-mesh): 12 s (3 steps) and 12 s (2 steps) on 16 vCPUs.", "r²SCAN single point for the elastic constants, 4 runs (14 atoms): from 4 s (3×3×3 k-mesh) to 8 s (5×5×5 k-mesh) on 4 vCPUs (AMD EPYC), summing to 25 s.", "Together these used 12 vCPU-minutes."]}}